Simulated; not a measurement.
{"formula": "Rb3Tl3PtO8", "space_group": "R-3m", "property": "electric field gradients and quadrupole couplings", "method": {"name": "r²SCAN", "program": "dft", "known_error": "In our tests on 74 crystals, 83 quadrupole couplings of various elements lay typically 10% from the measured ones, and within 25% four times in five, though small ones can be far off."}, "notes": ["The gradients are for atoms at rest. Vzz is the tensor's principal value of largest size. A coupling is the size of eQVzz/h, for the isotope's tabulated quadrupole moment Q (Stone, IAEA, INDC(NDS)-0833, 2021). A site's number counts its element's sites in the structure's order.", "Spin–orbit coupling is left out, which can move the gradients at and beside Tl and Pt. In our tests it moved some heavy elements' by next to nothing, and Bi's in Bi₂Se₃ by over half.", "We haven't compared a gradient at Tl with measurement, so the known error doesn't cover it.", "The remaining notes are on the crystal's structure and ground state.", "In our tests on compounds of Rh, Ir, Pd, Pt or Au with oxygen or a halogen, the gap in r²SCAN was typically 30 to 50% narrower than HSE06's, which may itself be too wide.", "With spin–orbit coupling a gap in r²SCAN is usually too narrow, so it needn't be nearer the real one than the gap without."], "values": {"sites": {"Rb": {"Vzz_1e21_V_per_m2": -12.6, "asymmetry": 0.02, "Vzz_axis": "along c", "isotope": "87Rb", "quadrupole_coupling_size_MHz": 40.7, "highest_NQR_line_MHz": 20.4}, "Tl": {"Vzz_1e21_V_per_m2": 25.7, "asymmetry": 0.07}, "Pt": {"Vzz_1e21_V_per_m2": null}, "O1": {"Vzz_1e21_V_per_m2": -2.71, "asymmetry": 0.0, "isotope": "17O", "quadrupole_coupling_size_MHz": 1.67, "highest_NQR_line_MHz": 0.502}, "O2": {"Vzz_1e21_V_per_m2": 9.21, "asymmetry": 0.42, "isotope": "17O", "quadrupole_coupling_size_MHz": 5.7, "highest_NQR_line_MHz": 1.65}}}, "structure": {"cell": {"a": 6.792, "c": 19.375}, "sites": [["Rb", "9d", 0.5, 0, 0.5], ["Tl", "9e", 0.5, 0, 0], ["Pt", "3a", 0, 0, 0], ["O", "6c", 0, 0, 0.2724], ["O", "18h", 0.1473, 0.8527, 0.055]], "relaxed_in": "r²SCAN", "starting_structure": "a guess, made by putting other elements into another crystal's structure, and relaxing or resizing it with learned potentials"}, "ground_state": {"method": "r²SCAN", "program": "dft", "energy_above_hull_meV_per_atom": 1, "magnetic_order": "none"}, "notes_on_the_results": {"notes": ["In 10²¹ V/m², Vzz comes out as −1.89 (asymmetry 0.00) at Pt. That isn't given as a value, since it's what is left of large parts that cancel, on which our codes have disagreed.", "Among the atoms of Rb, Vzz lies along 3 different directions."]}, "run_times": {"this_property": ["r²SCAN single point with electric field gradients (15 atoms, 196 k-points): 13 s on 4 vCPUs (Intel Xeon)."]}}